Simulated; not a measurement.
{"material": "amorphous SiO₂/largely crystalline HfO₂ with an oxide layer of 50% Ta and 50% W, at 3.6×10¹⁴ cations/cm²", "family": "thinner and thicker dipole layers between amorphous silica and largely crystalline hafnia", "design": {"dopant": "W", "codopant": "Ta", "share": 50, "cations": 4}, "added_cations_1e14_per_cm2": {"Ta": 1.81, "W": 1.81}, "method": "Learned potentials made this structure. NEP89 quenched the two films, and PET-MAD relaxed them, and then, with every mass set to 25 u, melted the middle of the stack at 5000 K, held it at 3200 K for 4.5 ps, cooled it to 1400 K in 9 ps and then to 100 K, and relaxed it. r²SCAN at 500 eV (PAW, Γ point, dipole correction) then relaxed it for up to 12 steps, towards 0.12 eV/Å. Atoms tagged 0 stayed where the potentials put them, and those tagged 2 moved as one body. The undoped stacks' and crystalline oxides' values were calculated beforehand in the DFT code, with the same PAW files. A threshold shift is the vacuum step of a blank, which is the same stack with a layer of HfO₂, less this stack's. The blank's layer has as many cations as this one. What HSE06 adds to the blank is taken from a blank with eight. No cell was tested for whether bonds still join the silica to the hafnia.", "check_against_measurements": "At this dose the method failed its check. With La, Al and Y, mean shifts from the blank were 0.165 V off, where predicting no shift gives 0.166, though the three came out in the measured order. From the stack with no layer, which wasn't the check's zero, they were 0.05 V off. The measured values were interpolated or scaled from other doses, and the other elements and quantities are unchecked at this one. Measured with Ta alone, in other stacks: about +0.1 V from a cap of unknown dose (Sato et al., VLSI Symposium 2008). No measured shift was compared for W.", "limits": "There is no silicon channel, gate metal or fixed charge, and the layer was put at the interface by hand. The potentials have no explicit long-range electrostatics. PET-MAD's energies favour large dipoles more than r²SCAN's do, so it probably exaggerates differences between layers. The slab's free faces can set its gap. The melt's height is fixed by an assumed volume for each oxide, which the added thickness mostly repeats.", "note": "This is one small glass. Its step scatters from glass to glass by 0.6 to 1.2 V, depending on the layer, so only the mean of many is a prediction. A state's shares are as the DFT code divides it among the atoms, and another division would give other shares.", "zero_of_the_shifts": "The blank only adds HfO₂ to HfO₂, which should shift nothing, yet its vacuum step lies 0.21 ± 0.05 V from that of the stack with no layer, for an unknown cause. So the zero of these shifts is unsure by about that much, and those from the blank were mostly more negative than the measured ones. This layer's mean shift is negative from the blank and positive from the stack with no layer, so the calculation doesn't show which way it moves a threshold.", "threshold_shift_of_all_cells_V": {"mean": -0.165, "standard_error": 0.078, "cells": 126, "mean_from_the_stack_with_no_layer": 0.047}, "r2SCAN": {"vacuum_step_hafnia_less_silica_eV": -1.124, "slab_gap_eV": 3.071, "highest_filled_state_shares": {"O": 0.94, "Si": 0.0, "Hf": 0.06, "W": 0.0, "Ta": 0.0}, "lowest_empty_state_shares": {"O": 0.38, "Si": 0.01, "Hf": 0.03, "W": 0.51, "Ta": 0.06}, "threshold_shift_V": -0.537, "largest_force_left_eV_per_angstrom": 0.074, "dopants": {"Ta": {"effective_coordination_number": 4.83, "oxygen_bond_angstrom": 1.913, "share_of_its_oxygens_on_Si": 0.2, "share_of_its_oxygens_on_Hf": 0.6}, "W": {"effective_coordination_number": 4.56, "oxygen_bond_angstrom": 1.832, "share_of_its_oxygens_on_Si": 0.3, "share_of_its_oxygens_on_Hf": 0.4}}, "Si_O_Si_bridges": 44, "oxygens_on_one_Si": 8, "O_O_bonds": 0}, "structure_from_the_learned_potentials": {"cell_angstrom": [10.5, 10.5, 28.0], "elements": "O Si O O O O Si O O O Si O O O Si O O Si O Si O Si O O O Si O Si Si O Si Si O O O O Si O O O O O Si O O O O O Si Si Si Si O O O O O O O O Si O O Si Si Si O O Si O Si O O Hf O Hf Hf Hf Hf O Hf O Hf Hf O O Hf O Hf O Hf O Hf O O Hf O O O Hf O Hf O O O O O O O O O O Hf O O O O O O O O O O O Hf Hf Hf O Hf O O Hf O O O O Hf O Hf O Hf O O O W O O Ta O Ta O O O W O O O O O", "tags": "010100001001101001000101011101000010001111011110110101011011111010010011112211221221121212112222111112212221122121222111122212211112121112222121111111111111111", "positions_angstrom": [[2.121, 7.28, 5.075], [6.334, 8.543, 9.8], [10.264, 1.556, 7.81], [9.071, 2.275, 16.782], [2.691, 8.242, 7.564], [8.355, 8.876, 6.629], [4.831, 10.38, 5.958], [0.05, 10.174, 5.849], [7.318, 5.699, 15.506], [6.27, 8.581, 8.197], [0.687, 0.964, 6.586], [2.491, 9.373, 10.63], [1.428, 2.437, 9.788], [10.127, 7.461, 5.446], [1.298, 8.373, 10.984], [0.096, 8.623, 7.862], [5.405, 4.219, 6.224], [5.132, 5.749, 10.073], [1.073, 3.748, 7.414], [0.381, 2.865, 8.569], [3.674, 9.359, 5.38], [9.556, 3.986, 10.863], [3.021, 3.514, 5.552], [6.093, 7.033, 10.36], [0.8, 4.905, 5.091], [5.025, 3.377, 12.014], [5.143, 3.918, 13.553], [2.735, 0.864, 13.519], [0.868, 6.426, 5.658], [3.422, 3.149, 11.543], [1.425, 3.586, 5.839], [3.498, 0.993, 8.181], [4.831, 1.484, 5.484], [4.603, 10.494, 7.551], [7.847, 9.041, 10.126], [6.742, 6.724, 6.467], [9.913, 8.779, 6.399], [4.023, 2.496, 7.783], [3.622, 0.902, 9.782], [2.294, 5.146, 13.114], [8.242, 0.247, 11.994], [8.924, 5.45, 11.179], [6.857, 8.356, 6.711], [3.631, 6.064, 10.738], [1.838, 7.456, 12.217], [9.823, 3.858, 9.279], [5.606, 4.435, 10.898], [1.055, 6.288, 7.277], [3.047, 6.34, 12.265], [8.512, 6.378, 12.466], [1.317, 7.613, 8.167], [8.774, 9.292, 11.427], [0.813, 2.128, 5.436], [10.399, 9.203, 11.182], [2.126, 0.716, 7.329], [3.82, 0.228, 12.436], [6.075, 2.073, 11.872], [6.137, 9.443, 5.715], [8.55, 2.76, 11.156], [1.212, 7.329, 9.739], [3.83, 10.233, 10.894], [1.62, 1.553, 12.466], [4.357, 6.744, 13.131], [5.452, 5.758, 6.838], [7.673, 1.793, 12.113], [3.242, 7.932, 6.046], [4.287, 6.706, 6.231], [5.209, 9.463, 10.532], [4.372, 2.923, 6.24], [5.309, 5.519, 8.444], [1.83, 2.736, 11.362], [7.038, 5.974, 12.957], [2.502, 6.46, 17.647], [9.529, 3.228, 18.742], [2.564, 3.411, 20.904], [4.315, 4.825, 21.39], [4.351, 5.774, 17.719], [7.806, 0.46, 17.467], [4.314, 10.072, 21.404], [6.069, 5.937, 21.11], [5.916, 8.561, 18.857], [9.563, 3.407, 20.908], [0.814, 4.822, 21.39], [2.428, 8.251, 18.805], [0.957, 5.668, 15.62], [2.564, 0.685, 21.108], [9.837, 8.744, 18.763], [4.313, 8.698, 22.875], [1.268, 10.165, 16.388], [7.81, 3.45, 22.863], [4.183, 0.477, 17.595], [0.563, 2.067, 18.89], [9.565, 2.156, 22.492], [2.564, 8.659, 20.92], [4.311, 3.453, 22.861], [0.815, 10.071, 21.404], [8.088, 2.334, 13.592], [6.284, 6.885, 17.77], [0.828, 4.549, 19.032], [0.482, 6.128, 17.61], [6.017, 9.929, 17.367], [7.816, 4.823, 21.393], [0.814, 6.257, 22.921], [3.388, 2.063, 14.418], [4.315, 1.014, 22.92], [6.061, 3.413, 20.906], [6.062, 8.66, 20.92], [7.837, 9.553, 19.171], [3.207, 3.885, 17.025], [0.815, 1.013, 22.922], [0.817, 3.451, 22.861], [5.989, 7.924, 14.882], [2.565, 7.404, 22.499], [0.69, 7.22, 19.327], [7.82, 6.257, 22.924], [9.564, 0.68, 21.112], [6.066, 0.685, 21.11], [9.65, 10.243, 17.362], [7.768, 0.605, 15.43], [4.635, 5.533, 15.571], [4.189, 1.967, 19.029], [9.566, 5.935, 21.106], [9.562, 8.656, 20.919], [4.314, 6.258, 22.919], [5.906, 3.096, 18.829], [7.813, 10.07, 21.406], [6.065, 2.161, 22.491], [5.363, 1.952, 16.688], [2.34, 2.928, 18.684], [7.641, 1.967, 18.82], [0.994, 9.791, 19.304], [2.565, 2.161, 22.489], [4.319, 9.844, 19.31], [2.563, 5.937, 21.105], [8.953, 7.062, 17.821], [6.064, 4.344, 17.273], [4.45, 3.312, 15.505], [7.815, 1.012, 22.925], [9.566, 7.403, 22.499], [0.815, 8.698, 22.875], [6.066, 7.406, 22.501], [0.719, 8.301, 17.084], [7.81, 8.697, 22.877], [3.035, 9.348, 17.122], [5.795, 6.341, 14.333], [0.516, 3.812, 11.703], [10.374, 3.271, 14.553], [0.612, 4.902, 14.044], [4.281, 7.34, 19.087], [7.712, 5.608, 17.342], [2.324, 1.288, 17.21], [9.453, 4.673, 17.239], [9.686, 5.975, 13.519], [9.132, 1.762, 15.043], [4.385, 4.556, 19.302], [10.386, 0.558, 14.899], [7.742, 4.599, 19.193], [2.201, 10.263, 14.567], [8.51, 7.991, 12.368]]}, "structure_after_r2SCAN": {"cell_angstrom": [10.5, 10.5, 28.0], "elements": "O Si O O O O Si O O O Si O O O Si O O Si O Si O Si O O O Si O Si Si O Si Si O O O O Si O O O O O Si O O O O O Si Si Si Si O O O O O O O O Si O O Si Si Si O O Si O Si O O Hf O Hf Hf Hf Hf O Hf O Hf Hf O O Hf O Hf O Hf O Hf O O Hf O O O Hf O Hf O O O O O O O O O O Hf O O O O O O O O O O O Hf Hf Hf O Hf O O Hf O O O O Hf O Hf O Hf O O O W O O Ta O Ta O O O W O O O O O", "tags": "010100001001101001000101011101000010001111011110110101011011111010010011112211221221121212112222111112212221122121222111122212211112121112222121111111111111111", "positions_angstrom": [[2.121, 7.28, 5.075], [6.372, 8.516, 9.794], [10.264, 1.556, 7.81], [8.965, 2.118, 16.548], [2.691, 8.242, 7.564], [8.355, 8.876, 6.629], [4.831, 10.38, 5.958], [0.05, 10.174, 5.849], [7.251, 5.548, 15.287], [6.27, 8.581, 8.197], [0.687, 0.964, 6.586], [2.586, 9.259, 10.621], [1.435, 2.413, 9.748], [10.127, 7.461, 5.446], [1.333, 8.334, 10.972], [0.096, 8.623, 7.862], [5.405, 4.219, 6.224], [5.123, 5.738, 10.05], [1.073, 3.748, 7.414], [0.381, 2.865, 8.569], [3.674, 9.359, 5.38], [9.552, 3.977, 10.801], [3.021, 3.514, 5.552], [6.072, 7.024, 10.355], [0.8, 4.905, 5.091], [5.048, 3.311, 11.884], [5.194, 3.832, 13.42], [2.76, 0.8, 13.44], [0.868, 6.426, 5.658], [3.449, 3.101, 11.434], [1.425, 3.586, 5.839], [3.498, 0.993, 8.181], [4.831, 1.484, 5.484], [4.603, 10.494, 7.551], [7.907, 8.952, 10.102], [6.742, 6.724, 6.467], [9.913, 8.779, 6.399], [4.023, 2.496, 7.783], [3.605, 0.86, 9.773], [2.307, 5.029, 12.987], [8.288, 0.226, 11.906], [8.953, 5.454, 11.087], [6.857, 8.356, 6.711], [3.596, 6.006, 10.648], [1.813, 7.377, 12.196], [9.821, 3.873, 9.225], [5.624, 4.408, 10.82], [1.055, 6.288, 7.277], [3.024, 6.26, 12.18], [8.539, 6.347, 12.397], [1.317, 7.613, 8.167], [8.838, 9.258, 11.388], [0.813, 2.128, 5.436], [10.463, 9.213, 11.147], [2.126, 0.716, 7.329], [3.872, 0.186, 12.39], [6.072, 2.001, 11.68], [6.137, 9.443, 5.715], [8.562, 2.739, 11.073], [1.205, 7.302, 9.727], [3.883, 10.185, 10.86], [1.66, 1.525, 12.399], [4.353, 6.686, 12.993], [5.452, 5.758, 6.838], [7.658, 1.754, 11.983], [3.242, 7.932, 6.046], [4.287, 6.706, 6.231], [5.295, 9.486, 10.515], [4.372, 2.923, 6.24], [5.309, 5.519, 8.444], [1.856, 2.706, 11.304], [7.033, 5.97, 12.791], [2.413, 6.308, 17.421], [9.44, 3.034, 18.495], [2.463, 3.239, 20.632], [4.213, 4.653, 21.118], [4.259, 5.634, 17.495], [7.676, 0.297, 17.201], [4.213, 9.9, 21.132], [5.968, 5.765, 20.838], [5.817, 8.399, 18.598], [9.462, 3.235, 20.636], [0.713, 4.65, 21.118], [2.334, 8.091, 18.556], [0.959, 5.418, 15.466], [2.463, 0.513, 20.836], [9.728, 8.584, 18.497], [4.212, 8.526, 22.604], [1.155, 10.016, 16.189], [7.709, 3.278, 22.591], [4.089, 0.313, 17.339], [0.475, 1.902, 18.642], [9.464, 1.984, 22.22], [2.462, 8.487, 20.648], [4.21, 3.281, 22.589], [0.714, 9.899, 21.132], [7.972, 2.308, 13.478], [6.213, 6.708, 17.565], [0.748, 4.38, 18.79], [0.4, 5.959, 17.393], [5.903, 9.739, 17.092], [7.715, 4.651, 21.122], [0.713, 6.085, 22.649], [3.456, 1.951, 14.349], [4.214, 0.842, 22.648], [5.96, 3.241, 20.634], [5.961, 8.488, 20.648], [7.726, 9.39, 18.896], [3.197, 3.72, 16.796], [0.714, 0.841, 22.65], [0.716, 3.279, 22.589], [6.008, 7.864, 14.721], [2.464, 7.232, 22.228], [0.592, 7.071, 19.084], [7.719, 6.085, 22.652], [9.463, 0.508, 20.841], [5.965, 0.513, 20.838], [9.531, 10.094, 17.114], [7.726, 0.406, 15.158], [4.581, 5.473, 15.381], [4.091, 1.783, 18.795], [9.464, 5.763, 20.834], [9.461, 8.484, 20.647], [4.213, 6.086, 22.648], [5.81, 2.902, 18.556], [7.712, 9.898, 21.134], [5.964, 1.989, 22.219], [5.401, 1.787, 16.57], [2.267, 2.761, 18.437], [7.563, 1.79, 18.591], [0.896, 9.639, 19.011], [2.464, 1.989, 22.218], [4.214, 9.678, 19.038], [2.462, 5.765, 20.833], [8.862, 6.892, 17.586], [5.977, 4.169, 16.99], [4.548, 3.236, 15.368], [7.714, 0.84, 22.654], [9.465, 7.231, 22.228], [0.714, 8.526, 22.604], [5.965, 7.234, 22.229], [0.597, 8.124, 16.828], [7.709, 8.525, 22.605], [2.925, 9.183, 16.877], [5.788, 6.284, 14.178], [0.512, 3.774, 11.642], [10.358, 3.077, 14.343], [0.597, 4.722, 13.872], [4.192, 7.185, 18.847], [7.64, 5.438, 17.128], [2.23, 1.135, 16.988], [9.369, 4.506, 17.006], [9.66, 5.838, 13.459], [9.072, 1.598, 14.826], [4.308, 4.377, 19.041], [10.326, 0.388, 14.658], [7.625, 4.425, 18.924], [2.172, 10.176, 14.417], [8.62, 7.962, 12.35]]}, "run_times": ["melt and quench of 2 cells with the learned potential PET-MAD, 64 runs (159 atoms): 2,509 to 5,052 s each on 4 vCPUs (AMD EPYC, Intel Xeon).", "r²SCAN relaxation, 128 runs (159 atoms): 104 to 680 s each on 16 vCPUs (AMD EPYC, Intel Xeon).", "HSE06 single point, 4 runs (159 atoms): 399 to 726 s each on 16 vCPUs (AMD EPYC)."]}